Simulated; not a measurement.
{"formula": "TlS2IO8", "space_group": "C2/m", "property": "electric field gradients and quadrupole couplings", "method": {"name": "r²SCAN", "program": "dft", "known_error": "In our tests on 74 crystals, 83 quadrupole couplings of various elements lay typically 10% from the measured ones, and within 25% four times in five, though small ones can be far off."}, "notes": ["The gradients are for atoms at rest. Vzz is the tensor's principal value of largest size. A coupling is the size of eQVzz/h, for the isotope's tabulated quadrupole moment Q (Stone, IAEA, INDC(NDS)-0833, 2021). A site's number counts its element's sites in the structure's order.", "Spin–orbit coupling is left out, which can move the gradients at and beside Tl and I. In our tests it moved some heavy elements' by next to nothing, and Bi's in Bi₂Se₃ by over half.", "We haven't compared a gradient at Tl with measurement, so the known error doesn't cover it.", "The remaining notes are on the crystal's structure and ground state.", "The gap in r²SCAN is typically 20 to 30% too narrow, by our tests."], "structure": {"cell": {"a": 10.813, "b": 5.219, "c": 8.814, "beta": 121.21}, "sites": [["Tl", "2a", 0, 0, 0], ["S", "4i", 0.4065, 0, 0.234], ["I", "2c", 0, 0, 0.5], ["O", "4i", 0.2953, 0, 0.2776], ["O", "4i", 0.3635, 0, 0.0494], ["O", "8j", 0.009, 0.2696, 0.3222]], "relaxed_in": "r²SCAN", "starting_structure": "a calculated one from the Alexandria database"}, "values": {"sites": {"Tl": {"Vzz_1e21_V_per_m2": -6.29, "asymmetry": 0.28}, "S": {"Vzz_1e21_V_per_m2": -5.65, "asymmetry": 0.43, "isotope": "33S", "quadrupole_coupling_size_MHz": 9.47, "highest_NQR_line_MHz": 4.88}, "I": {"Vzz_1e21_V_per_m2": -217, "asymmetry": 0.08, "Vzz_axis": "at 87° to its shortest bond (to O)", "isotope": "127I", "quadrupole_coupling_size_MHz": 3610, "highest_NQR_line_MHz": 1082}, "O1": {"Vzz_1e21_V_per_m2": 12.2, "asymmetry": 0.01, "isotope": "17O", "quadrupole_coupling_size_MHz": 7.53, "highest_NQR_line_MHz": 2.26}, "O2": {"Vzz_1e21_V_per_m2": 12.3, "asymmetry": 0.02, "isotope": "17O", "quadrupole_coupling_size_MHz": 7.64, "highest_NQR_line_MHz": 2.29}, "O3": {"Vzz_1e21_V_per_m2": 14.9, "asymmetry": 0.6, "isotope": "17O", "quadrupole_coupling_size_MHz": 9.23, "highest_NQR_line_MHz": 2.61}}}, "ground_state": {"method": "r²SCAN", "program": "dft", "energy_above_hull_meV_per_atom": 15, "magnetic_order": "none"}, "notes_on_the_results": {"notes": ["By Löwdin's projections, I's p orbital along the axis of Vzz holds 1.98 electrons, and the two across it 0.75 each on average. These counts move charge from anions to cations, so they compare only between sites with like neighbours, and to about 0.03 electron. In our tests such counts followed large changes of a gradient, but not always those of about 10%."]}, "run_times": {"this_property": ["r²SCAN single point with electric field gradients (12 atoms, 192 k-points): 24 s on 4 vCPUs (Intel Xeon).", "r²SCAN single point (12 atoms, 192 k-points): 32 s on 4 vCPUs (Intel Xeon).", "Together these used 3.7 vCPU-minutes."]}}